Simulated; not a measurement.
{"formula": "Fe4CoIr", "space_group": "C2/m", "property": "Mössbauer parameters", "of": {"nucleus": "193Ir"}, "method": {"name": "r²SCAN", "program": "dft", "known_error": "These runs use the DFT code's usual PAW data, as the ground state did."}, "notes": ["The hyperfine field rests on the calculated magnetic order, leaves out its orbital and dipolar parts, which can be as large, and isn't given as a value. It has hardly been tested at this nucleus, and may be several times off.", "Spin–orbit coupling is left out, which can move the gradients at and beside Ir. In our tests it moved some heavy elements' by next to nothing, and Bi's in Bi₂Se₃ by over half.", "The gradients are those of the magnetic state, whose order, uneven filling of the orbitals or slight distortion can give a site a gradient or an asymmetry that the structure's symmetry forbids.", "The remaining notes are on the crystal's structure and ground state.", "r²SCAN puts the magnetic metals Cr, Fe and Co too low in energy beside many of their compounds, so one that has been made can seem unstable, most of all where that element is among its competing phases.", "The magnetic orders were compared without spin–orbit coupling, which is strong on Ir, and can change which is lowest.", "r²SCAN can give a metal moments that are too large, or that the real one lacks, and can choose the wrong order."], "structure": {"cell": {"a": 9.274, "b": 2.893, "c": 5.783, "beta": 107.93}, "sites": [["Fe", "4i", 0.3311, 0, 0.6755], ["Fe", "4i", 0.3339, 0, 0.1578], ["Co", "2a", 0, 0, 0], ["Ir", "2c", 0, 0, 0.5]], "relaxed_in": "r²SCAN", "starting_structure": "a calculated one from the Alexandria database"}, "values": {"sites": {"Ir": {"isomer_shift_mm_per_s": 0.61, "quadrupole_splitting_mm_per_s": -0.27, "Vzz_1e21_V_per_m2": -1.63, "asymmetry": 0.73, "Vzz_axis": "along b", "contact_hyperfine_field_T": null}}}, "ground_state": {"method": "r²SCAN", "program": "dft", "energy_above_hull_meV_per_atom": 13, "magnetic_order": "ferromagnetic"}, "notes_on_the_results": {"notes": ["The parameters are for atoms at rest. Velocities are for the γ ray of 73 keV. The splitting has the sign of eQVzz, for the ground level's tabulated quadrupole moment Q of +751 mb (Stone, IAEA, INDC(NDS)-0833, 2021).", "At Ir the calculation gives a contact hyperfine field of −139.5 T, counted as positive along the crystal's net spin moment.", "By Löwdin's projections in the DFT code, Ir's d orbitals hold 8.14 electrons, and dxy + dx²−y² − (dxz + dyz)/2 − dz² is +0.04, with z along the axis of Vzz. These counts move charge from anions to cations, so they compare only between sites with like neighbours, and to about 0.03 electron. A positive imbalance makes Vzz more positive, but uneven p orbitals, which aren't counted, often outweigh it.", "The isomer shift is against Ir metal, from the density at the nucleus by a straight line that is fitted to the measured shifts of 7 sites. So few sites make the known error itself unsure, and five of them are complex ions, which we calculated in salts of our own choice."]}, "run_times": {"this_property": ["r²SCAN single point with electric field gradients (6 atoms, 5,670 k-points, spin-polarised): 1.8 min on 16 vCPUs (Intel Xeon).", "r²SCAN single point with electric field gradients on a coarser k-mesh as a check (6 atoms, 2,940 k-points, spin-polarised): 93 s on 16 vCPUs (Intel Xeon).", "r²SCAN single point (6 atoms, 1,152 k-points, spin-polarised): 44 s on 16 vCPUs (AMD EPYC).", "Together these used 65 vCPU-minutes."]}}